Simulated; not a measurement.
{"material": "Y₅Ge₃ on AlGaN₂(0001)", "family": "contacts to nitride semiconductors", "design": {"semiconductor": "AlGaN2", "face": "(0001)", "contact": "Y5Ge3"}, "name": "Y₅Ge₃ on AlGaN₂(0001)", "semiconductor": "AlGaN2", "semiconductor_face": "(0001)", "contact": "Y5Ge3", "contact_structure": "Mn₅Si₃ type", "contact_space_group": "P6_3/mcm", "spin": "none, so any magnetic order is left out", "terminating_element": null, "segregated_element": null, "method": "Periodic cells of alternating semiconductor and contact, each with two interfaces and its own orientation of the contact, which takes the strain. The learned potential PET-MAD chose each cell's endings and arrangement. Our DFT code then relaxed all but the semiconductor's middle in r²SCAN (PAW, 480 eV). A barrier joins r²SCAN's Fermi level to the bulk's HSE06 band edges through the electrostatic potential in that middle, with spin–orbit coupling in the valence edge. It is the named face's, and the interface energy is the mean of that face's and the opposite one's. The interface energy is against the bulk semiconductor and the strained contact, whose strain energy is the learned potential's, at the chemical potentials given, which are in the middle of any range that is left free, and against the pure element for any added atoms. That with no reservoir has each cell at the potentials that favour it least, of those that the two crystals allow with the difference between the two mixed elements held as given. A relaxation has settled once its forces are under 0.12 eV/Å and the next step promises under 0.03 eV, or once they are under 0.35 eV/Å and two steps have gained under 0.03 eV.", "check_against_measurements": {"summary": "This method failed its comparison with measurements on such contacts. Against published electron barriers of 13 contacts on GaN and AlN, it was 1.16 eV off (root mean square), though studies of n-type and p-type layers differ by more than that among themselves. Within one study, the difference between two contacts was 1.00 eV off, which is worse than the 0.42 eV of predicting none. AlGaN₂, BN, most compounds and interface energies are unchecked. That comparison came before the search was made to favour stoichiometric faces, and a rerun of most of its cases was still worse than predicting none. The calculated gaps of GaN and AlN are 3.15 and 5.61 eV, against a measured 3.43 (Liu et al., MRS Proceedings) and 6.02 (Physical Review B 82, 075208, 2010). So these values are this method's, and aren't known to be a real contact's.", "properties": {}}, "notes": ["across this face the ordered alloy is a stack of pure planes, and each face is tried with only three of its four endings, so which parent compound's layer the contact meets, and a surplus of up to a plane, needn't be a preference", "on this polar face the barrier is rough, as the potential's slope in the semiconductor's middle is followed in a straight line to the face", "every interface is clean and at 0 K; the search lets the outer 3 to 4 Å of each crystal mix, which for a reactive metal can take up most or all of the contact, as that may be only 11 Å thick", "the search is short and can miss the lowest arrangement, and the barriers have no image lowering or band bending", "the k-mesh is shifted to leave out the zone's centre, so states at a band's very edge aren't sampled; a negative barrier means that the Fermi level lies in the band, and its size is rough", "VASP supplied the band edges' small steps from the k-mesh to the true extrema, and the spin–orbit shift", "the two mixed elements' chemical potentials differ as the energies of formation of AlN and GaN do, or as nearly as the contact allows", "in choosing the cells, any more or less N than a stoichiometric face has was priced at whichever end of the semiconductor's range of chemical potentials favours it least", "AlGaN₂ is an ordered crystal, which stands for the alloy with equal parts", "the search could add or remove outer atoms, so the element that meets the contact needn't be the one that usually ends this face"], "caution": "Some of these results are doubtful; see the notes after them.", "electron_barrier_eV": 0.47, "hole_barrier_eV": 3.71, "hse06_band_gap_eV": 4.18, "interface_energy_J_per_m2": 0.96, "interface_energy_with_no_reservoir_J_per_m2": 1.18, "values_are": "means over the cells", "cells_without_a_result": 0, "barrier_standard_error_eV": 0.27, "barrier_standard_error_is": "from the 0.27 eV by which such a contact's cells usually scatter", "chemical_potentials_against_the_elements_eV": {"Al": -2.6, "Ga": -0.65, "N": -0.65, "Y": -0.76, "Ge": -1.27}, "cells": [{"contact_face": "(0001)", "contact_strains_percent": [-2.1, -2.1], "area_angstrom2": 60.0, "formula": "Al28Ga34Ge17N63Y27", "electron_barrier_eV": 0.47, "hole_barrier_eV": 3.71, "interface_energy_J_per_m2": 0.96, "rough_electron_barrier_at_the_opposite_face_eV": 1.54, "k_mesh": [4, 4, 1], "largest_force_eV_per_angstrom": 0.114, "relaxation_settled": true, "thickest_mixed_layer_angstrom": 1.8, "contact_atoms": 44, "contact_atoms_over_3.6_angstrom_from_the_semiconductors": 27, "structure_from_the_learned_potential": {"lattice_angstrom": [[-1.573, 8.172, 0.0], [-6.291, -5.448, 0.0], [0.443, -0.008, 42.254]], "species": ["Ge", "Ge", "Ge", "Y", "Y", "Y", "Ge", "Ga", "Ge", "N", "Y", "Y", "Y", "Y", "N", "N", "N", "N", "N", "N", "N", "Ga", "Ga", "Ga", "Ga", "Ga", "Ga", "Ga", "N", "N", "N", "N", "N", "N", "N", "Al", "Al", "Al", "Al", "Al", "Al", "Al", "N", "N", "N", "N", "N", "N", "N", "Ga", "Ga", "Ga", "Ga", "Ga", "Ga", "Ga", "N", "N", "N", "N", "N", "N", "N", "Al", "Al", "Al", "Al", "Al", "Al", "Al", "N", "N", "N", "N", "N", "N", "N", "Ga", "Ga", "Ga", "Ga", "Ga", "Ga", "Ga", "N", "N", "N", "N", "N", "N", "N", "Al", "Al", "Al", "Al", "Al", "Al", "Al", "N", "N", "N", "N", "N", "N", "N", "Ga", "Ga", "Ga", "Ga", "Ga", "Ga", "Ga", "Al", "Al", "N", "N", "N", "N", "N", "N", "N", "Al", "Al", "Al", "Al", "Al", "Ga", "N", "Ga", "N", "N", "N", "N", "Ga", "Ga", "Ga", "N", "Y", "Y", "Y", "Ge", "Ge", "Y", "Ge", "Y", "Y", "Y", "Ge", "Ge", "Ge", "Y", "Y", "Y", "Y", "Y", "Y", "Ge", "Ge", "Ge", "Y", "Y", "Y", "Y", "Y", "Ge", "Ge", "Ge", "Y", "Y"], "cartesian_positions_angstrom": [[-7.755, -2.334, -17.454], [-1.865, -0.912, -16.432], [-5.6, 3.422, -16.277], [-2.894, 4.263, -15.256], [-0.499, 1.585, -15.155], [-3.9, 1.093, -15.114], [-6.081, -0.794, -14.803], [-1.7, -1.256, -14.073], [-5.767, 3.503, -13.814], [-2.398, 2.297, -13.886], [-4.319, -1.951, -12.726], [-6.941, 1.062, -12.608], [-3.344, 3.606, -12.12], [-1.643, 0.85, -12.131], [-1.589, 8.138, -10.661], [-1.628, 2.68, -10.618], [-6.3, 0.058, -10.606], [-3.143, 5.358, -10.58], [-3.114, -0.014, -10.598], [-4.713, -2.653, -10.566], [-4.691, 2.75, -10.485], [-6.249, -3.611, -9.909], [-4.735, -0.833, -9.869], [-1.522, 4.527, -9.868], [-1.561, -1.018, -9.867], [-6.279, 1.874, -9.835], [-4.769, 4.583, -9.793], [-3.188, 1.774, -9.748], [-6.29, -3.634, -7.949], [-1.56, 4.528, -7.92], [-1.569, -0.925, -7.921], [-4.72, -0.891, -7.918], [-6.295, 1.826, -7.901], [-4.727, 4.55, -7.871], [-3.144, 1.804, -7.849], [-0.008, 0.004, -7.325], [-4.73, -2.711, -7.317], [-6.292, 0.006, -7.315], [-1.559, 2.72, -7.314], [-3.135, 5.439, -7.311], [-3.14, -0.021, -7.3], [-4.726, 2.73, -7.29], [-4.726, -2.719, -5.439], [-6.293, 0.003, -5.436], [-3.144, -0.008, -5.427], [-4.721, 2.726, -5.42], [-0.005, 0.005, -5.443], [-1.569, 2.724, -5.436], [-3.141, 5.446, -5.434], [-6.292, -3.632, -4.753], [-1.57, 4.539, -4.753], [-4.722, -0.906, -4.752], [-6.296, 1.819, -4.754], [-1.57, -0.91, -4.753], [-3.144, 1.814, -4.756], [-4.721, 4.546, -4.756], [-6.291, -3.632, -2.798], [-1.573, 4.54, -2.798], [-4.718, -0.908, -2.798], [-6.291, 1.816, -2.798], [-1.573, -0.908, -2.798], [-3.145, 1.816, -2.798], [-4.718, 4.54, -2.798], [-4.718, -2.724, -2.226], [-6.291, 0.0, -2.226], [-3.145, 0.0, -2.226], [-4.718, 2.724, -2.226], [0.0, 0.0, -2.226], [-1.573, 2.724, -2.226], [-3.145, 5.448, -2.226], [-4.718, -2.724, -0.334], [-6.291, 0.0, -0.334], [-3.145, 0.0, -0.334], [-4.718, 2.724, -0.334], [0.0, 0.0, -0.334], [-1.573, 2.724, -0.334], [-3.145, 5.448, -0.334], [-6.291, -3.632, 0.334], [-1.573, 4.54, 0.334], [-4.718, -0.908, 0.334], [-6.291, 1.816, 0.334], [-1.573, -0.908, 0.334], [-3.145, 1.816, 0.334], [-4.718, 4.54, 0.334], [-6.291, -3.632, 2.3], [-1.573, 4.54, 2.3], [-4.718, -0.908, 2.3], [-6.291, 1.816, 2.3], [-1.573, -0.908, 2.3], [-3.145, 1.816, 2.3], [-4.718, 4.54, 2.3], [-4.718, -2.724, 2.872], [-6.291, 0.0, 2.872], [-3.145, 0.0, 2.872], [-4.718, 2.724, 2.872], [0.0, 0.0, 2.872], [-1.573, 2.724, 2.872], [-3.145, 5.448, 2.872], [-4.707, -2.724, 4.761], [-6.278, 0.011, 4.765], [-3.149, -0.019, 4.794], [-4.736, 2.737, 4.79], [-0.007, -0.021, 4.763], [-1.564, 2.723, 4.949], [-3.16, 5.469, 4.759], [-6.199, -3.694, 5.406], [-1.581, 4.64, 5.38], [-4.737, -0.925, 5.432], [-6.309, 1.812, 5.436], [-1.565, -0.908, 5.457], [-3.206, 1.782, 5.342], [-4.708, 4.565, 5.427], [-1.528, 2.742, 7.292], [-3.156, 5.423, 8.048], [-1.591, 4.568, 7.381], [-4.734, 4.562, 7.378], [-1.555, -0.94, 7.43], [-4.745, -0.914, 7.383], [-6.264, -3.661, 7.419], [-3.132, 1.823, 7.519], [-6.332, 1.818, 7.392], [-4.813, 2.77, 7.904], [-6.311, 0.003, 7.986], [-3.146, -0.103, 7.94], [-0.018, -0.01, 8.091], [-4.726, -2.71, 8.034], [-2.984, 1.944, 9.684], [-6.323, 0.01, 9.831], [-6.188, 1.804, 10.512], [-4.707, 2.767, 9.782], [-3.099, 0.047, 9.812], [-4.595, -2.628, 9.891], [0.024, -0.032, 9.989], [-4.693, -0.809, 10.518], [-4.481, 4.699, 10.414], [-1.629, -0.785, 10.852], [-1.804, 2.696, 10.891], [-1.662, 4.865, 11.306], [-6.045, -3.612, 11.317], [-3.295, 1.924, 12.532], [-5.357, -0.111, 12.884], [-4.747, 4.291, 13.032], [-2.494, -1.237, 13.873], [-0.962, 1.46, 14.024], [-6.614, 2.252, 14.252], [-6.316, -1.544, 15.227], [-3.644, 3.557, 15.736], [-2.182, 6.015, 16.062], [-4.225, 0.578, 15.679], [-6.38, 4.236, 16.627], [-1.345, 0.777, 16.68], [-5.03, 6.596, 17.627], [-6.11, 1.513, 17.661], [-5.963, -3.482, 19.474], [-2.025, 4.696, 18.916], [-3.224, 1.446, 19.977], [-4.783, 3.847, 18.89], [-2.699, 7.62, 19.39], [-5.426, -0.584, 19.612], [-6.65, 1.772, 21.247], [-4.651, 6.099, 21.157], [-6.65, -1.548, 22.214], [-3.77, 3.282, 23.517], [-1.344, 0.558, 23.401], [-2.393, 5.882, 22.811], [-4.314, 0.392, 22.86], [-6.436, 4.304, 22.476], [-5.695, 6.186, 24.898], [-6.574, 0.888, 25.013]]}, "structure_relaxed_in_r2scan": {"lattice_angstrom": [[-1.573, 8.172, 0.0], [-6.291, -5.448, 0.0], [0.525, 0.04, 42.155]], "species": ["Ge", "Ge", "Ge", "Y", "Y", "Y", "Ge", "Ga", "Ge", "N", "Y", "Y", "Y", "Y", "N", "N", "N", "N", "N", "N", "N", "Ga", "Ga", "Ga", "Ga", "Ga", "Ga", "Ga", "N", "N", "N", "N", "N", "N", "N", "Al", "Al", "Al", "Al", "Al", "Al", "Al", "N", "N", "N", "N", "N", "N", "N", "Ga", "Ga", "Ga", "Ga", "Ga", "Ga", "Ga", "N", "N", "N", "N", "N", "N", "N", "Al", "Al", "Al", "Al", "Al", "Al", "Al", "N", "N", "N", "N", "N", "N", "N", "Ga", "Ga", "Ga", "Ga", "Ga", "Ga", "Ga", "N", "N", "N", "N", "N", "N", "N", "Al", "Al", "Al", "Al", "Al", "Al", "Al", "N", "N", "N", "N", "N", "N", "N", "Ga", "Ga", "Ga", "Ga", "Ga", "Ga", "Ga", "Al", "Al", "N", "N", "N", "N", "N", "N", "N", "Al", "Al", "Al", "Al", "Al", "Ga", "N", "Ga", "N", "N", "N", "N", "Ga", "Ga", "Ga", "N", "Y", "Y", "Y", "Ge", "Ge", "Y", "Ge", "Y", "Y", "Y", "Ge", "Ge", "Ge", "Y", "Y", "Y", "Y", "Y", "Y", "Ge", "Ge", "Ge", "Y", "Y", "Y", "Y", "Y", "Ge", "Ge", "Ge", "Y", "Y"], "cartesian_positions_angstrom": [[-7.746, -2.374, -17.441], [-1.882, -0.975, -16.402], [-5.614, 3.366, -16.29], [-2.906, 4.272, -15.264], [-0.49, 1.529, -15.14], [-3.877, 1.07, -15.134], [-6.063, -0.824, -14.836], [-1.697, -1.292, -13.98], [-5.772, 3.488, -13.821], [-2.434, 2.271, -13.845], [-4.346, -1.979, -12.768], [-6.932, 1.05, -12.674], [-3.36, 3.62, -12.158], [-1.663, 0.834, -12.146], [-1.594, 8.143, -10.612], [-1.629, 2.683, -10.585], [-6.303, 0.054, -10.593], [-3.146, 5.359, -10.525], [-3.108, -0.007, -10.54], [-4.711, -2.661, -10.548], [-4.685, 2.755, -10.453], [-6.253, -3.615, -9.917], [-4.734, -0.839, -9.885], [-1.524, 4.526, -9.875], [-1.559, -1.012, -9.86], [-6.28, 1.868, -9.858], [-4.769, 4.58, -9.788], [-3.182, 1.781, -9.747], [-6.289, -3.632, -7.926], [-1.558, 4.528, -7.894], [-1.568, -0.925, -7.888], [-4.722, -0.891, -7.899], [-6.294, 1.826, -7.888], [-4.729, 4.55, -7.841], [-3.143, 1.807, -7.824], [-0.004, 0.004, -7.335], [-4.732, -2.708, -7.324], [-6.291, 0.008, -7.325], [-1.558, 2.72, -7.319], [-3.134, 5.437, -7.318], [-3.141, -0.02, -7.31], [-4.727, 2.728, -7.302], [-4.725, -2.719, -5.424], [-6.292, 0.004, -5.424], [-3.143, -0.009, -5.414], [-4.72, 2.724, -5.409], [-0.002, 0.004, -5.431], [-1.568, 2.722, -5.421], [-3.14, 5.444, -5.419], [-6.29, -3.633, -4.762], [-1.569, 4.538, -4.763], [-4.722, -0.906, -4.762], [-6.295, 1.818, -4.764], [-1.568, -0.911, -4.764], [-3.143, 1.813, -4.767], [-4.72, 4.544, -4.767], [-6.291, -3.632, -2.798], [-1.573, 4.54, -2.798], [-4.718, -0.908, -2.798], [-6.291, 1.816, -2.798], [-1.573, -0.908, -2.798], [-3.145, 1.816, -2.798], [-4.718, 4.54, -2.798], [-4.718, -2.724, -2.226], [-6.291, 0.0, -2.226], [-3.145, 0.0, -2.226], [-4.718, 2.724, -2.226], [0.0, 0.0, -2.226], [-1.573, 2.724, -2.226], [-3.145, 5.448, -2.226], [-4.718, -2.724, -0.334], [-6.291, 0.0, -0.334], [-3.145, 0.0, -0.334], [-4.718, 2.724, -0.334], [0.0, 0.0, -0.334], [-1.573, 2.724, -0.334], [-3.145, 5.448, -0.334], [-6.291, -3.632, 0.334], [-1.573, 4.54, 0.334], [-4.718, -0.908, 0.334], [-6.291, 1.816, 0.334], [-1.573, -0.908, 0.334], [-3.145, 1.816, 0.334], [-4.718, 4.54, 0.334], [-6.291, -3.632, 2.3], [-1.573, 4.54, 2.3], [-4.718, -0.908, 2.3], [-6.291, 1.816, 2.3], [-1.573, -0.908, 2.3], [-3.145, 1.816, 2.3], [-4.718, 4.54, 2.3], [-4.718, -2.724, 2.872], [-6.291, 0.0, 2.872], [-3.145, 0.0, 2.872], [-4.718, 2.724, 2.872], [0.0, 0.0, 2.872], [-1.573, 2.724, 2.872], [-3.145, 5.448, 2.872], [-4.718, -2.718, 4.757], [-6.291, 0.003, 4.758], [-3.148, -0.009, 4.777], [-4.724, 2.723, 4.771], [-0.01, -0.006, 4.763], [-1.569, 2.724, 4.802], [-3.149, 5.455, 4.757], [-6.256, -3.653, 5.42], [-1.577, 4.576, 5.407], [-4.733, -0.91, 5.449], [-6.308, 1.812, 5.438], [-1.572, -0.915, 5.457], [-3.164, 1.802, 5.399], [-4.719, 4.552, 5.421], [-1.529, 2.745, 7.649], [-3.173, 5.416, 8.033], [-1.586, 4.558, 7.395], [-4.738, 4.552, 7.354], [-1.572, -0.945, 7.416], [-4.746, -0.898, 7.391], [-6.269, -3.644, 7.406], [-3.138, 1.814, 7.447], [-6.333, 1.819, 7.37], [-4.809, 2.756, 7.928], [-6.308, 0.029, 8.046], [-3.148, -0.08, 7.985], [-0.019, -0.016, 8.086], [-4.706, -2.703, 8.04], [-3.043, 1.934, 9.872], [-6.334, 0.037, 9.875], [-6.233, 1.839, 10.734], [-4.721, 2.776, 9.777], [-3.11, 0.045, 9.856], [-4.505, -2.631, 9.868], [-0.007, -0.015, 9.921], [-4.726, -0.832, 10.572], [-4.395, 4.673, 10.43], [-1.552, -0.763, 10.842], [-1.7, 2.615, 10.938], [-1.522, 4.788, 11.49], [-5.894, -3.676, 11.315], [-3.084, 1.671, 12.682], [-5.139, -0.593, 13.002], [-4.413, 4.125, 12.982], [-2.477, -1.41, 13.92], [-0.65, 1.431, 14.018], [-6.414, 2.108, 14.095], [-6.22, -1.528, 15.411], [-3.521, 3.492, 15.722], [-2.079, 6.0, 16.057], [-4.075, 0.581, 15.731], [-6.257, 4.229, 16.484], [-1.249, 0.7, 16.572], [-4.884, 6.557, 17.6], [-6.031, 1.56, 17.606], [-5.877, -3.472, 19.344], [-1.926, 4.718, 18.896], [-3.125, 1.431, 19.85], [-4.72, 3.839, 18.905], [-2.588, 7.604, 19.344], [-5.346, -0.584, 19.493], [-6.505, 1.822, 21.164], [-4.594, 6.129, 21.083], [-6.521, -1.523, 22.128], [-3.67, 3.298, 23.428], [-1.246, 0.55, 23.34], [-2.305, 5.886, 22.692], [-4.226, 0.429, 22.753], [-6.352, 4.326, 22.411], [-5.604, 6.189, 24.784], [-6.482, 0.898, 24.899]]}}], "notes_on_the_results": {"notes": ["in its cell the two crystals have mixed, so the interface isn't abrupt: the barrier there is that of the mixed layer found, and not of the contact's own crystal and face, and the interface energy includes the heat of that reaction, as far as this thin cell and short search let it go", "the search could add or remove atoms at the chemical potentials given, as if from a reservoir, and the interface energy includes what that gained; had the two crystals been their only source, with pure elements left over or the alloy's proportions shifted, the same cells would give 1.18 J/m², or less if those elements reacted in turn"]}, "run_times": ["structure search with the learned potential PET-MAD (169 atoms): 796 s on 16 vCPUs (Intel Xeon).", "r²SCAN relaxation in our DFT code (169 atoms): 312 s on 16 vCPUs (Intel Xeon).", "r²SCAN single point in our DFT code (169 atoms): 907 s on 16 vCPUs (AMD EPYC)."]}